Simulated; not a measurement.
{"formula": "CuUO4", "space_group": "P2_1/c", "property": "relaxed structure and formation energy", "method": {"name": "r²SCAN+U (U = 3 eV on Cu)", "program": "dft", "known_error": "On oxides, oxysalts and halides of mono- and divalent Cu in our tests, each left out of the fit of its elements' energies, it missed measured formation enthalpies by 0.02 eV per atom on average."}, "notes": ["A learned potential took the relaxation's first steps, and DFT finished it. No distortion of lower symmetry was looked for, except any that an order of spins or orbitals brings, so the crystal may be unstable against one.", "The values with spin–orbit coupling rest on a further run, with no atom moved and the spins started along c. All the others leave it out. With Pa to Cm we haven't tested the coupling's effect on the formation energy, which can differ much between functionals.", "The hull is built from a list of measured and predicted phases of these elements, in the same method. Most of those were relaxed by a learned potential and then loosely by DFT, which in a few left the potential's cell as it was.", "The energies of the metals with a U, and of O₂, F₂ and Cl₂, each have a shift that is fitted to measured formation enthalpies.", "A label such as O1 counts that element's sites, in the structure's order.", "The formation energy is relative to Cu's fitted energy, α-U and O₂'s fitted energy.", "Our list of phases has no other structure of this formula, so none was compared.", "Uranium has no stable isotope, so this crystal is radioactive.", "Its gap is called direct or indirect in the zone of the magnetic cell, which is twice as large as the crystal's primitive cell and folds its bands.", "In our tests on ten oxides and oxychlorides of divalent Cu, the gap in r²SCAN with a U missed measured ones by 0.4 eV on average, and was from 1.0 too narrow to 0.4 too wide.", "With spin–orbit coupling a gap in r²SCAN+U is usually too narrow, so it needn't be nearer the real one than the gap without.", "r²SCAN+U can choose the wrong magnetic order, or give one to a crystal that really has none."], "caution": "Some of these results are doubtful; see the notes after them.", "structure": {"cell": {"a": 5.473, "b": 4.975, "c": 6.228, "beta": 111.77}, "sites": [["Cu", "2a", 0, 0, 0], ["U", "2d", 0.5, 0, 0.5], ["O", "4e", 0.1861, 0.2039, 0.42], ["O", "4e", 0.3317, 0.6815, 0.6597]], "relaxed_in": "r²SCAN+U (U = 3 eV on Cu)", "before_relaxation": {"source": "a calculated one from the Materials Project", "space_group": "P2_1/c", "cell": {"a": 5.518, "b": 5.025, "c": 6.271, "beta": 111.73}, "sites": [["Cu", "2a", 0, 0, 0], ["U", "2d", 0.5, 0, 0.5], ["O", "4e", 0.1888, 0.2095, 0.4267], ["O", "4e", 0.3314, 0.683, 0.6637]]}}, "values": {"formation_energy_eV_per_atom": -2.502, "energy_above_hull_meV_per_atom": 6, "band_gap_eV": 1.74, "gap_is_direct": false, "least_direct_gap_eV": 1.79, "density_g_per_cm3": 7.71, "volume_Å3_per_atom": 13.12, "magnetic_order": "antiferromagnetic", "kind_of_order_is_decided_in_this_method": true, "net_moment_μB_per_formula_unit": 0.0, "formation_energy_with_spin_orbit_eV_per_atom": -2.54, "band_gap_with_spin_orbit_eV": 1.55, "dimensions_of_bonding": 3, "is_polar": false, "nearest_neighbours_Å": {"U–O": 1.9, "Cu–O": 1.94}, "neighbours": {"Cu": "6 O (2 at 1.94, 2 at 1.96 and 2 at 2.63 Å) [CuO₄ square]", "U": "6 O (2 at 1.90, 2 at 2.17 and 2 at 2.24 Å, the nearest two 180° apart) [UO₆ octahedron, uneven bonds]", "O1": "1 U at 1.90 Å and 2 Cu at 1.96 and 2.63 Å", "O2": "1 Cu at 1.94 Å and 2 U at 2.17 and 2.24 Å"}, "shortest_distances_of_other_pairs_Å": {"Cu–U": 3.3, "Cu–Cu": 3.99, "U–U": 3.99}, "lowest_mixture_of_other_formulas": [{"formula": "CuU3O10", "space_group": "P-1", "share_of_atoms": 0.778, "formation_energy_eV_per_atom": -2.992, "structure_is_from": "the Materials Project"}, {"formula": "CuO", "space_group": "C2/c", "share_of_atoms": 0.222, "formation_energy_eV_per_atom": -0.813, "structure_is_from": "the Materials Project"}], "energy_above_that_mixture_meV_per_atom": 6}, "notes_on_the_results": {"notes": ["The relaxed crystal is itself among the listed phases, one from the Materials Project, and the Materials Project or the COD lists a sample in its space group.", "Occupations of the d shells' natural orbitals, out of 1 for each spin, with U = 3 eV on Cu: Cu, majority 0.99 × 3, 0.98 × 2 and minority 0.99 × 3, 0.98, 0.34.", "The electrons with a U may settle in several states, and this is the lowest that a search found in this cell."]}, "run_times": {"relaxation_and_ground_state": ["r²SCAN+U single point, 13 runs: from 12 s (12 atoms, 60 k-points, light settings) to 52 s (24 atoms, 30 k-points, spin-polarised, light settings) on 4 vCPUs (AMD EPYC), summing to 7.4 min.", "r²SCAN+U single point, 10 runs (spin-polarised): from 22 s (24 atoms, 36 k-points, light settings) to 2.0 min (24 atoms, 120 k-points) on 16 vCPUs (AMD EPYC), summing to 6.5 min.", "r²SCAN+U search for the lowest filling of the orbitals, 2 runs (spin-polarised, light settings): 39 s (12 atoms, 3×3×3 k-mesh) and 45 s (24 atoms, 12 k-points) on 4 vCPUs (AMD EPYC).", "r²SCAN+U relaxation (12 atoms, 60 k-points, spin-polarised, 11 steps): 70 s on 16 vCPUs (AMD EPYC).", "r²SCAN+U single point with band energies, 4 runs (24 atoms, spin-polarised): from 39 s (24 k-points, bands at 12 k-points) to 2.0 min (120 k-points, bands at 141 k-points) on 16 vCPUs (AMD EPYC), summing to 5.6 min.", "r²SCAN+U+SOC single point with band energies, 2 runs (24 atoms, 24 k-points): 3.8 min (bands at 12 k-points) and 22 min (with a search for the band edges over many further k-points) on 16 vCPUs (AMD EPYC).", "Together these used 11 vCPU-hours."]}}